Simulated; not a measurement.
{"fragment": "SiN(C(CH3)(NCH3))(CH3)", "formula": "SiC4H9N2", "face": "IrSi(011)", "about": "Part of a network of reactions for the thermal atomic layer deposition of IrSi on itself. The slab was cut from the crystal at rev-vdW-DF2's lattice (a = 5.556, b = 3.295, c = 6.265 Å), and is 7.4 Å thick, with its lowest 50% of atoms held and Si outermost. In rev-vdW-DF2 it had the lowest surface energy, by only 1 to 3%, of 38 endings of 9 low-index faces that aren't polar, each in its smallest cell, at chemical potentials midway between those of the film's equilibria with its two neighbouring solids. In rev-vdW-DF2's tests of this slab with Cl, CO and an adatom, a finer k-mesh than the energies' moved an energy of adsorption by up to 0.03 eV (1.6%), and more held layers by 0.07 eV (4.1%), where the percentages are of those energies' mean size.", "method": "Plane-wave PAW DFT. rev-vdW-DF2 made the structures and vibrations, from starts that learned potentials proposed, and r²SCAN+rVV10, optB88-vdW and RPBE are single points on those structures. optB88-vdW is close kin to rev-vdW-DF2, so their agreement shows little, and RPBE has no dispersion, so it binds large fragments too weakly. A star marks what is adsorbed. Each fragment is alone in its cell on a clean face, where a film that grows is crowded and rough. Energies are electronic, with no zero-point energy unless they say so. The slab is Ir48Si48, with its lowest 48 atoms held, in a cell of 1.57 nm² by 25 Å, with a dipole correction. Its k-mesh is 2×2 shifted for structures and 2×2 shifted for energies, which are extrapolated from a Gaussian smearing of 0.2 eV. Each energy had a search for lower electronic states. rev-vdW-DF2's also tested for a magnet, and the other methods have spin only where it found one. Free molecules and solids were relaxed in rev-vdW-DF2 too, in cells and meshes of their own, and each method has one cutoff for them and the slab. Atoms count as bonded within 1.22 times the sum of their covalent radii plus 0.1 Å, and hollows of different stacking aren't told apart. Wavenumbers are with the slab held still, so by the reduced mass the stretch of a bond to one of its atoms is too low, by up to about half where that atom is much the lighter.", "search": "The learned potential PET-MAD relaxed 112 starts, which were made by docking it at random sites. It then tried 96 changes to the lowest. Another learned potential relaxed 144 more starts. DFT relaxed 3 of the proposed structures.", "known_errors": ["Against 9 binding energies of H, O and small molecules on Ru, Rh and Ir, derived from measurements, the mean absolute error was 0.33 eV (29% of the mean size) in rev-vdW-DF2, 0.49 (43%) in r²SCAN+rVV10, 0.33 (29%) in optB88-vdW and 0.29 (25%) in RPBE. In rev-vdW-DF2, all of them were too strong. RPBE's error is mostly that of NH₃ and two alkanes, which it binds too weakly or not at all. In rev-vdW-DF2, 7 differences between them of over 0.2 eV (0.61 on average) were 25% off, and 100% had the right sign. So rev-vdW-DF2 missed our pass mark (0.2 eV and 25%, with differences under 50% off and 85% right in sign). Trends between faces are barely tested. No measured case had a halogen, a precursor or a large ligand, or was on Mo or a compound.", "A random 75 early fragments were searched again, about three times as hard and from another seed. In rev-vdW-DF2 that found a state over 0.1 eV lower (3% of a mean formation energy) in 6 of them, by at most 0.8 eV. The larger ones among them had had about 50 to 65 starts on PET-MAD, where later ones have 112."], "first_starts_that_became_something_else_on_PET-MAD": {"[CH3][N]1[Si]2[N]([CH3])[C]12[CH3]*": 7, "cyclo[C(CH3)N(CH3)SiN(CH3)]*": 2, "Me-amd* + Si*": 2, "CH3CNCH3* + SiNCH3*": 2, "others": 1}, "formation_energy_eV": {"reaction": "4 CH4(g) + 2 NH3(g) + SiH4(g) → SiN(C(CH3)(NCH3))(CH3)* + 8.5 H2(g)", "rev-vdW-DF2": 1.4, "r²SCAN+rVV10": 1.74, "optB88-vdW": 1.41, "RPBE": 3.35, "range": "1.95 eV, 99% of their mean size (0.34 eV without RPBE)", "signs": "agree"}, "in_rev-vdW-DF2": {"bonded": "N to 1 Si; Si to 4 Ir and 2 Si", "bonds_to_the_slab_Å": {"N5–Si(s)": [1.85], "Si16–Ir(s)": [2.43, 2.47, 2.54, 2.58], "Si16–Si(s)": [2.44, 2.5]}, "own_bonds_Å": {"C1–N5": 1.47, "N5–C6": 1.33, "C6–C7": 1.5, "C6–N11": 1.35, "N11–C12": 1.47, "N11–Si16": 1.81}, "bader_charge_e": 0.47, "bader_charges_e": {"C1": 0.31, "N5": -1.38, "C6": 1.03, "C7": 0.02, "N11": -1.41, "C12": 0.33, "Si16": 1.28}, "work_function_eV": {"clean": 4.95, "with_it": 3.57}, "d_band_centre_of_the_bonded_atoms_when_clean_eV": -2.11, "largest_move_of_a_slab_atom_Å": 0.42, "poses_and_their_eV_above_it_on_the_structures_mesh": [["N to 1 Si; Si to 4 Ir and 2 Si", 0.0], ["N to 1 Si; Si to 3 Ir and 3 Si", 0.28]], "structure_Å": "C1 0.00 0.00 2.74; H2 0.72 0.69 3.21; H3 0.51 -0.52 1.91; H4 -0.33 -0.76 3.47; N5 -1.15 0.73 2.18; C6 -2.04 1.29 3.00; C7 -1.86 1.17 4.48; H8 -2.15 0.16 4.82; H9 -2.47 1.90 5.03; H10 -0.81 1.32 4.75; N11 -3.11 1.94 2.49; C12 -4.16 2.47 3.37; H13 -3.81 3.34 3.94; H14 -4.99 2.80 2.73; H15 -4.54 1.70 4.05; Si16 -3.30 2.17 0.71; Si(s) -1.23 0.83 0.33; Si(s) -3.21 2.10 -1.73; Ir(s) -1.28 3.11 -0.59; Ir(s) -5.41 1.80 -0.53; Ir(s) -3.38 -0.08 -0.49; Ir(s) -3.81 4.28 -0.39"}, "run_times": ["a search for a fragment's poses with the learned potential PET-MAD (112 atoms): 851 s on 16 vCPUs (AMD EPYC).", "relaxations with a learned potential, and not DFT (112 atoms): 18 s on one shared H100.", "rev-vdW-DF2 relaxation of a slab, 4 runs (96 to 112 atoms): 55 to 833 s each on 16 vCPUs (AMD EPYC, Intel Xeon).", "rev-vdW-DF2 single point on a slab, with a search for lower electronic states, 3 runs (96 to 112 atoms): 29 to 266 s each on 16 vCPUs (AMD EPYC).", "r²SCAN+rVV10 single point on a slab, with a search for lower electronic states, 2 runs (96 to 112 atoms): 116 to 158 s each on 16 vCPUs (AMD EPYC).", "optB88-vdW single point on a slab, with a search for lower electronic states, 2 runs (96 to 112 atoms): 31 to 71 s each on 16 vCPUs (AMD EPYC).", "RPBE single point on a slab, with a search for lower electronic states, 2 runs (96 to 112 atoms): 21 to 50 s each on 16 vCPUs (AMD EPYC, Intel Xeon).", "rev-vdW-DF2 force constants of an adsorbate by finite differences in the DFT code, 3 runs (112 atoms): 624 to 1,547 s each on 16 vCPUs (AMD EPYC, Intel Xeon)."]}